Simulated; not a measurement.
{"formula": "VCl2", "space_group": "P-3m1", "property": "magnetic ordering temperature, exchange couplings and magnons", "method": {"name": "r²SCAN+U+rVV10 (U = 1 eV on V) fit to collinear orders' energies, with a classical Monte Carlo", "program": "The DFT code and UppASD 6.0.2", "known_error": "On oxides and fluorides with a U it was mostly too low, and came within a quarter of the measured ordering temperature for 7 of 9 in our first test but only 1 of 11 in a second, where it gave 0.1 to 2 times the measured one, and it was far too high for a ferromagnetic iodide."}, "notes": ["These values belong to the calculated collinear order, which may well not be the real one, and another order would have others.", "The couplings are from the energies of collinear orders, with the relaxed crystal held. 16 runs were made, in cells of up to 12 atoms. The k-meshes have 32 to 98 points. The order's distortion, which is averaged out of the structure, is left out of these runs too. It lowers the calculated order, so the model can understate that order's stability and its ordering temperature.", "The model leaves out anisotropy, which can hold a collinear order against a small gain.", "The Curie–Weiss temperature is much rougher than an ordering temperature, and can have the wrong sign where couplings compete.", "A coupling's neighbours are the number of such pairs that an atom of its first site has, on average.", "With the same couplings, quantum spins S would have mean-field and Curie–Weiss temperatures (S + 1)/S times as large as these classical ones.", "With a U the couplings and magnons may still be too strong. Classical spins order too low, which can hide that in the temperature.", "The remaining notes are on the crystal's structure and ground state.", "In our tests on five chlorides and bromides, the gap in r²SCAN with a U was up to 1.5 eV too narrow.", "r²SCAN+U+rVV10 can choose the wrong magnetic order, or give one to a crystal that really has none."], "caution": "Some of these results are doubtful; see the notes after them.", "values": {"neel_temperature_K": null, "mean_field_temperature_K": null, "curie_weiss_temperature_K": -221, "model_keeps_the_order": false, "magnon_bandwidth_meV": null, "mean_spins_with_what_they_induce_μB": {"V": 3.0}, "chief_couplings": [{"pair": "V–V", "distance_Å": 3.58, "neighbours": 6, "spins": "67% opposed", "J_meV": -9.3}, {"pair": "V–V", "distance_Å": 5.8, "neighbours": 2, "spins": "opposed", "J_meV": -0.03}, {"pair": "V–V", "distance_Å": 6.21, "neighbours": 6, "spins": "33% opposed", "J_meV": -0.06}, {"pair": "V–V", "distance_Å": 6.82, "neighbours": 12, "spins": "33% opposed", "J_meV": 0.03}, {"pair": "V–V", "distance_Å": 7.17, "neighbours": 6, "spins": "67% opposed", "J_meV": -0.16}]}, "measured": ["The measured magnetic order is antiferromagnetic, in a 120° pattern, by neutron scattering, at low temperature (quoted by McGuire, arXiv:1704.08225, 2017).", "The measured Néel temperature is 36 K, by neutron diffraction, on a powder (quoted by McGuire, arXiv:1704.08225, 2017).", "The measured Weiss temperature is −437 K (quoted by McGuire, arXiv:1704.08225, 2017).", "A real order can be non-collinear, or repeat over a longer distance than any of the few arrangements that are calculated.", "A measured Weiss temperature is the intercept of a fit, and depends on the range that is fitted and on the crystal field as well as on the exchange.", "Measured: Curie-Weiss temperature -437 K (CdI2 type, magnetic susceptibility).", "Measured: Curie-Weiss temperature -437 K (CdI2 type, from high-temperature susceptibility, magnetic susceptibility).", "Measured: Curie-Weiss temperature -437 K."], "structure": {"cell": {"a": 3.585, "c": 5.802}, "sites": [["V", "1a", 0, 0, 0], ["Cl", "2d", "1/3", "2/3", 0.2395]], "relaxed_in": "r²SCAN+U+rVV10 (U = 1 eV on V)", "starting_structure": "a calculated one from the Materials Project"}, "ground_state": {"method": "r²SCAN+U+rVV10", "program": "dft", "energy_above_hull_meV_per_atom": 0, "magnetic_order": "antiferromagnetic"}, "notes_on_the_results": {"notes": ["They are fitted to E = −Σ J e·e over pairs of unit vectors, so a positive J favours parallel spins. There are 5 couplings, out to 7.2 Å, which take in those of longer bonds. The fit misses the energies by 0.01 meV per spin, where those energies span 38 meV per spin.", "All of one atom's couplings add up to: V +19.1 meV. In such a sum each counts as positive where it favours this order. In the model, parallel spins lie 38 meV per spin above this order, with the structure held.", "Cooled in UppASD, the model ends in a spiral or canted state, 4.7 meV per spin below this order. That gain is 32.8% of the cooled state's energy. In that state the V–V pairs at 3.58 Å that are parallel in this order have a mean cosine of −0.50, and the V–V pairs at 3.58 Å that are opposed in this order have a mean cosine of −0.50.", "In a classical Monte Carlo (UppASD) the cooled state orders at 39 K, against 110 K in mean field. Since that state isn't the collinear order that was calculated, neither of its temperatures is given as a value. In one direction its order has next to no stiffness, since its layers or chains are hardly coupled or since couplings cancel, and a lone layer or chain of such spins never quite orders. So the Monte Carlo's figure is only an estimate: the temperature at which the order spreads across the finite sample that was simulated, or across one of its layers. Whether and where the real crystal orders would depend on its anisotropy and on quantum fluctuations, which are left out.", "The remaining notes are on the crystal's structure and ground state.", "A non-collinear magnetic order, of which none was calculated, is likely to be lower.", "In its magnetic order, a distortion strains the crystal by up to 0.7% and shifts atoms by up to 0.03 Å, which is averaged out in the structure that is given."]}, "run_times": {"this_property": ["r²SCAN+U+rVV10 single point, 16 runs (spin-polarised): from 6 s (6 atoms, 72 k-points) to 17 s (12 atoms, 32 k-points) on 4 vCPUs (AMD EPYC), summing to 2.9 min.", "UppASD, classical Heisenberg Monte Carlo temperature scan with the model's ground state (4 spins and 64 couplings per cell, supercells of some thousands of spins): 34 s on 16 vCPUs (Intel Xeon).", "Together these used 21 vCPU-minutes."]}}